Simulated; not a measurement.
{"step": "Al(dmap)(CH3)2* → Al(CH3)2* + dmap*", "abbreviations": {"dmap": "1-dimethylamino-2-propoxide, C5H12NO"}, "face": "NiAl(100)", "about": "Part of a network of reactions for the thermal atomic layer deposition of NiAl on itself. The slab was cut from the crystal at rev-vdW-DF2's lattice (a = 2.881 Å), and is 8.6 Å thick, with its lowest 57% of atoms held and Al outermost. In rev-vdW-DF2 its surface energy is 26% above that of the lowest face that was tried, (110), at chemical potentials midway between those of the film's equilibria with its two neighbouring solids. In rev-vdW-DF2's tests of this slab with Cl, CO and an adatom, a finer k-mesh than the energies' moved an energy of adsorption by up to 0.02 eV (1.4%), a wider cell (where the site was the same) by 0.007 eV (0.4%), and more held layers by 0.03 eV (1.9%), where the percentages are of those energies' mean size.", "method": "Plane-wave PAW DFT in our DFT code. rev-vdW-DF2 made the structures and vibrations, from starts that learned potentials proposed, and r²SCAN+rVV10, optB88-vdW and RPBE are single points on those structures. optB88-vdW is close kin to rev-vdW-DF2, so their agreement shows little, and RPBE has no dispersion, so it binds large fragments too weakly. A star marks what is adsorbed. Each fragment is alone in its cell on a clean face, where a film that grows is crowded and rough. Energies are electronic, with no zero-point energy unless they say so. The slab is Al72Ni54, with its lowest 72 atoms held, in a cell of 1.49 nm² by 27.5 Å, with a dipole correction. Its k-mesh is 2×2 shifted for structures and 3×3 shifted for energies, which are extrapolated from a Gaussian smearing of 0.2 eV. Each energy had a search for lower electronic states. rev-vdW-DF2's also tested for a magnet, and the other methods have spin only where it found one. Wavenumbers are with the slab held still, so by the reduced mass the stretch of a bond to one of its atoms is too low, by up to about half where that atom is much the lighter. Reactants and products are each at their lowest found, and apart, from runs that aren't among those timed here. Free molecules and solids were relaxed in rev-vdW-DF2 too, in cells and meshes of their own, and each method has one cutoff for them and the slab. Atoms count as bonded within 1.22 times the sum of their covalent radii plus 0.1 Å, and hollows of different stacking aren't told apart.", "search": "The learned potential PET-MAD began 32 scans, and refined the lowest, which it also tried at 24 other places. Another learned potential climbed from 32 copies of the lowest tops. DFT tried 2 of the lowest paths, and a lower one may exist. Moves between sites and conformers are taken to be faster than the step. One calculator jumped between all these structures, which is the likely cause of any warning on its trajectory's energy.", "known_errors": ["Against 15 barriers of small molecules on Ru, Rh, Ir and NiAl, derived from measurements (three are those of functionals that match molecular beams, one of them RPBE), the mean absolute error was 0.41 eV (46% of the mean size) in rev-vdW-DF2, 0.50 (55%) in r²SCAN+rVV10, 0.35 (39%) in optB88-vdW and 0.16 (18%) in RPBE. On average rev-vdW-DF2 put the 7 from the gas 0.56 eV (77%) too low, the 5 splittings on the surface 0.29 eV (31%) too low and the 3 recombinations 0.28 eV (22%) too high. In rev-vdW-DF2, 29 differences between them of over 0.2 eV (0.87 on average) were 58% off, and 86% had the right sign. So rev-vdW-DF2 missed our pass mark (0.2 eV and 25%, with differences under 50% off and 85% right in sign). RPBE met it. Trends between faces are barely tested. No measured case had a halogen, a precursor or a large ligand, or was on Mo or a silicide.", "In all 26 whole reactions that were checked against tabulated enthalpies (of metal halides, carbonyls and RuO₄), all four methods put the way from the gaseous precursor to the film too far uphill, by a mean 1.6 to 1.9 eV a molecule (47% to 57% of the mean size). Their spread doesn't show this error, and how it's shared among the steps is unknown.", "A random 162 steps were searched again on PET-MAD alone, about three times as hard and from another seed. In rev-vdW-DF2 its top was over 0.1 eV lower (about 14% of a typical barrier) in 24, and that much higher in 11. Only 10 of the lower ones were converged saddles that lead to the products, and those were at most 0.5 eV lower.", "As a test of the program alone, VASP made r²SCAN+rVV10 single points on the same structures for 1099 steps of smaller fragments without spin. Its barriers differed from our DFT code's by a mean 0.004 eV (0.6% of their mean size), and by at most 0.03."], "outcome": "The top is a saddle that was converged on DFT's forces, with a negative curvature along its mode. DFT relaxations from its two sides gave the structures before and after it. Those could stop at 0.05 eV/Å, so either may be a shelf and no true minimum.", "top_above_the_reactants_eV": {"rev-vdW-DF2": 0.42, "r²SCAN+rVV10": 0.49, "optB88-vdW": 0.42, "RPBE": 0.32, "range": "0.17 eV, 41% of their mean size (0.07 eV without RPBE)"}, "top_above_the_free_molecule_eV": {"rev-vdW-DF2": -1.82, "r²SCAN+rVV10": -1.96, "optB88-vdW": -1.91, "RPBE": -0.24, "range": "1.72 eV, 116% of their mean size (0.14 eV without RPBE)", "signs": "agree"}, "reaction_energy_eV": {"rev-vdW-DF2": -0.13, "r²SCAN+rVV10": -0.1, "optB88-vdW": -0.07, "RPBE": -0.37, "range": "0.30 eV, 179% of their mean size (0.06 eV without RPBE)", "signs": "agree"}, "rates": {"about": "By transition-state theory, at kT/h over the highest in free energy of the top and the two sides, with no tunnelling, diffusion or count of equivalent paths. Where two fragments meet, a constant is per site, and is to be multiplied by both coverages. The adsorbate's atoms vibrate harmonically on a rigid slab, with imaginary modes and those under 50 cm⁻¹ raised to that, which understates the entropy of what is loosely bound.", "°C": [200, 300, 400], "forward": {"rev-vdW-DF2_zero_point_change_to_the_top_eV": -0.03, "rev-vdW-DF2_prefactor_over_the_top_at_300_°C_per_s": "1.6e+13", "log10_rate_constant_per_s": {"rev-vdW-DF2": [9.1, 9.8, 10.4], "r²SCAN+rVV10": [8.3, 9.2, 9.8], "optB88-vdW": [9.1, 9.9, 10.4], "RPBE": [10.2, 10.7, 11.1], "range": [1.9, 1.5, 1.3], "range_without_RPBE": [0.8, 0.7, 0.6]}}, "backward": {"rev-vdW-DF2_zero_point_change_to_the_top_eV": -0.01, "rev-vdW-DF2_prefactor_over_the_top_at_300_°C_per_s": "1.1e+12", "log10_rate_constant_per_s": {"rev-vdW-DF2": [6.3, 7.3, 8.0], "r²SCAN+rVV10": [5.8, 6.9, 7.6], "optB88-vdW": [6.9, 7.8, 8.5], "RPBE": [4.8, 6.1, 7.0], "range": [2.1, 1.7, 1.5], "range_without_RPBE": [1.1, 0.9, 0.9]}}, "from_the_gas": {"about": "Of an ideal gas that is trapped at every collision, and then either leaves or takes this step, on 15 sites a nm².", "collisions_per_site_and_s_at_10_Pa": [6400.0, 5800.0, 5400.0], "log10_chance_per_collision": {"rev-vdW-DF2": [0.0, 0.0, 0.0], "r²SCAN+rVV10": [0.0, 0.0, 0.0], "optB88-vdW": [0.0, 0.0, 0.0], "RPBE": [-4.0, -4.3, -4.5], "range": [4.0, 4.3, 4.5], "range_without_RPBE": [0.0, 0.0, 0.0]}}}, "in_rev-vdW-DF2": {"apart": {"Al(dmap)(CH3)2*": "Al to 3 Al; C to 1 Al; O to 1 Al; N to 1 Al", "Al(CH3)2*": "Al to 4 Al; C to 1 Al", "dmap*": "O to 2 Al; N to 1 Al"}, "along_the_path": {"before": {"eV_against_the_top_on_the_structures_mesh": -0.43, "parting_Al1–O16_Å": 1.92, "bonded": "Al to 3 Al; C to 1 Al; O to 1 Al; N to 1 Al"}, "top": {"eV_against_the_top_on_the_structures_mesh": 0.0, "parting_Al1–O16_Å": 2.79, "bonded": "Al to 2 Al; C to 1 Al; O to 1 Al; N to 1 Al"}, "after": {"eV_against_the_top_on_the_structures_mesh": -0.46, "parting_Al1–O16_Å": 4.34, "bonded": "Al to 4 Al; C to 1 Al; O to 1 Al; N to 1 Al"}}, "at_the_top": {"bonds_to_the_slab_Å": {"Al1–Al(s)": [2.47, 2.87], "C2–Al(s)": [2.2], "O16–Al(s)": [1.8], "N20–Al(s)": [2.2]}, "own_bonds_Å": {"Al1–C2": 2.15, "Al1–C6": 1.98, "C10–C14": 1.53, "C14–O16": 1.41, "C14–C17": 1.53, "C17–N20": 1.51, "N20–C21": 1.49, "N20–C25": 1.49}, "bader_charge_e": -1.66, "bader_charges_e": {"Al1": 0.97, "C2": -0.94, "C6": -0.7, "C10": 0.01, "C14": 0.56, "O16": -1.37, "C17": 0.25, "N20": -1.1, "C21": 0.27, "C25": 0.27}, "work_function_eV": {"clean": 4.24, "with_it": 3.36}, "largest_move_of_a_slab_atom_Å": 0.2, "wavenumbers_cm-1": "119i 64 77 81 87 107 120 122 130 152 162 184 214 218 226 229 232 284 298 314 341 349 377 399 445 479 489 493 533 597 613 619 656 799 859 889 924 961 992 1061 1073 1080 1125 1158 1161 1168 1195 1206 1275 1308 1347 1351 1354 1362 1369 1378 1396 1401 1403 1412 1421 1425 1429 1435 1440 1448 2832 2887 2896 2901 2907 2910 2924 2925 2942 2970 2970 2992 2994 2996 3004 3010 3014 3028", "structure_Å": "Al1 0.00 0.00 2.16; C2 -1.23 1.75 2.26; H3 -1.89 2.57 1.90; H4 -0.45 2.29 2.83; H5 -1.90 1.21 2.95; C6 0.17 -0.44 4.07; H7 0.46 0.43 4.68; H8 -0.79 -0.81 4.46; H9 0.91 -1.24 4.24; C10 3.17 2.94 3.59; H11 3.68 3.61 2.88; H12 3.67 3.02 4.57; H13 2.13 3.29 3.70; C14 3.18 1.50 3.07; H15 2.68 0.87 3.84; O16 2.42 1.38 1.89; C17 4.63 1.03 2.94; H18 5.06 1.04 3.96; H19 5.21 1.73 2.32; N20 4.85 -0.35 2.38; C21 3.86 -1.31 2.93; H22 4.13 -2.32 2.61; H23 2.86 -1.07 2.55; H24 3.86 -1.27 4.03; C25 6.19 -0.78 2.87; H26 6.43 -1.78 2.48; H27 6.19 -0.81 3.97; H28 6.96 -0.08 2.52; Al(s) -1.15 1.58 0.06; Al(s) 0.82 -0.49 -0.12; Al(s) 2.76 1.64 0.14; Al(s) 4.88 -0.41 0.18"}}, "notes": ["Whatever has over nine atoms other than H is in a wider cell than the rest. Each energy is taken against its own cell's clean slab.", "No barrier was sought between the gas and its adsorbed state."], "run_times": ["a search for a fragment's poses with the learned potential PET-MAD (154 atoms): 1,309 s on 16 vCPUs (AMD EPYC).", "a search for a step's saddles with the learned potential PET-MAD (154 atoms): 3,134 s on 16 vCPUs (AMD EPYC).", "rev-vdW-DF2 search for a saddle and its ends in our DFT code, with the learned potential PET-MAD choosing the steps (154 atoms): 3,240 s on 16 vCPUs (Intel Xeon).", "rev-vdW-DF2 relaxation of a slab in our DFT code (126 atoms): 69 s on 16 vCPUs (Intel Xeon).", "rev-vdW-DF2 single point on a slab in our DFT code, with a search for lower electronic states, 3 runs (126 to 154 atoms): 41 to 1,244 s each on 16 vCPUs (AMD EPYC, Intel Xeon).", "r²SCAN+rVV10 single point on a slab in our DFT code, with a search for lower electronic states, 2 runs (126 to 154 atoms): 311 to 507 s each on 16 vCPUs (Intel Xeon).", "optB88-vdW single point on a slab in our DFT code, with a search for lower electronic states, 2 runs (126 to 154 atoms): 186 to 259 s each on 16 vCPUs (Intel Xeon).", "RPBE single point on a slab in our DFT code, with a search for lower electronic states, 2 runs (126 to 154 atoms): 196 to 286 s each on 16 vCPUs (Intel Xeon).", "searches for saddles and their ends with a learned potential, and not DFT (154 atoms): 37 s on one shared H100.", "rev-vdW-DF2 force constants of an adsorbate by finite differences in our DFT code, 5 runs (154 atoms): 904 to 1,509 s each on 16 vCPUs (AMD EPYC, Intel Xeon)."]}